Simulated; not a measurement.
{"formula": "LaInO3", "space_group": "Pnma", "property": "core-level shift in X-ray photoemission", "of": {"line": "In 3d", "reference": "indium, in space group 139"}, "method": {"name": "r²SCAN without spin–orbit coupling, with a core electron taken out of one atom in a supercell of 80 atoms, and the valence electrons relaxed (ΔSCF). Our own script subtracts the reference crystal's result", "program": "VASP 6.6.1, with our DFT code and pydefect 0.10.1 for a charged supercell's images", "known_error": "In our tests on 16 lines of oxides with a gap, 11 shifts were 0.4 to 1.5 eV above the measured ones, by 1.1 on average, and the others, which were Ti's and those of the narrow-gap Bi₂O₂Se, were up to 0.8 below them."}, "notes": ["The hole leaves the supercell charged. The screening part includes a correction of +0.45 eV for its periodic images, with the electrons' permittivity of 4.4 to 4.5 that our DFT code gives in r²SCAN.", "Counted from the valence band's top, as the known error's measurements of such crystals are too, a shift tells as much of that top as of the atom's charge. Counted from the Fermi level, as most spectra are, the line would lie higher by up to that top's real distance from the conduction band. The top is r²SCAN's, whose error differs between kinds of state, so a small shift between two crystals with unlike tops may be the functional's.", "A positive shift is a higher binding energy than the reference's. The initial-state part is from the level's depth in the ground state, and the screening part is positive where the hole is screened less well than in the reference. Satellites, vibrations and surfaces are left out.", "The level's depth is from the crystal's own cell, and the screening part from two runs of the supercell with the same settings, with the hole and without. There the hole's atom is a species of its own, and the others may have softer PAW files.", "The reference was calculated at its measured structure.", "The remaining notes are on the crystal's structure and ground state.", "The gap in r²SCAN is typically 20 to 30% too narrow, by our tests."], "caution": "The crystal's structure or ground state is in some doubt; see the notes after the results.", "values": {"binding_energy_from_the_valence_band_top_eV": 442.27, "binding_energy_shift_eV": -1.63, "initial_state_part_eV": -3.23, "screening_part_eV": 1.61, "counted_from": "the valence band's top", "reference_counted_from": "the Fermi level"}, "structure": {"cell": {"a": 5.95, "b": 8.251, "c": 5.735}, "sites": [["La", "4c", 0.0533, 0.25, 0.4845], ["In", "4a", 0, 0, 0], ["O", "4c", 0.4552, 0.25, 0.6129], ["O", "8d", 0.1983, 0.5597, 0.696]], "relaxed_in": "r²SCAN", "starting_structure": "a measured one from the Crystallography Open Database"}, "ground_state": {"method": "r²SCAN", "program": "our DFT code", "energy_above_hull_meV_per_atom": 0, "magnetic_order": "none"}, "notes_on_the_results": {"notes": ["The remaining notes are on the crystal's structure and ground state.", "Only estimates put some other structures of this formula higher, so one may still be lower. They rest partly on a stored DFT result in our DFT code's r²SCAN, and partly on structures that a learned potential relaxed, and DFT didn't."]}, "run_times": {"this_property": ["Our DFT code, r²SCAN DFPT permittivity and Born charges with their ground state (20 atoms, 36 k-points, further k-points of its own for the field's response): 65 s on 4 vCPUs (Intel Xeon).", "pydefect, image-charge correction: 2 s on 4 vCPUs (AMD EPYC).", "Its runs, timed or not, include those on its reference."]}}